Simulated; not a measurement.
{"title": "Selective deposition: HfI₄ [hafnium tetraiodide] on a layer of the inhibitor SiMe₃(NMe₂) [(dimethylamino)trimethylsilane] on amorphous HfO₂ with 6.7 OH per nm²", "layer": {"each_molecule_binds_by": "SiMe₃(NMe₂) + H* → SiC₃H₉* + C₂H₇N", "note": "The layer is taken as given here, whether or not it would form and last at a process's temperature."}, "notation": "A star marks what is bound to the surface, and an inhibitor's group is written as its formula in square brackets.", "series": [{"series": "Selective deposition: HfI₄ [hafnium tetraiodide] on a layer of SiMe₃(NMe₂) [(dimethylamino)trimethylsilane] on each surface", "what_changes": "the surface"}, {"series": "Selective deposition: each precursor on a layer of SiMe₃(NMe₂) [(dimethylamino)trimethylsilane] on amorphous HfO₂ with 6.7 OH per nm²", "what_changes": "the precursor"}, {"series": "Selective deposition: HfI₄ [hafnium tetraiodide] on a layer of each inhibitor on amorphous HfO₂ with 6.7 OH per nm²", "what_changes": "the inhibitor"}], "method": {"slab": "The slab was cut from a glass that the learned potential PET-MAD-S 1.6 quenched from the melt, and that r²SCAN+rVV10 relaxed to zero stress. Its lower part is held, and carries three split water molecules. That potential placed the water, and annealed the slab, and r²SCAN+rVV10 then chose among several forms. Learned potentials proposed the layer's packing. For this record DFT relaxed all but the 49 held atoms of the slab's 141 (Hf₂₈Si₃C₉H₃₈O₆₃), in a periodic cell of 11.05 by 10.82 Å at 92° (1.19 nm²) that is 30 Å high. Those atoms and that height are the full layer's.", "dft": "Plane-wave PAW DFT, with a cutoff of 540 eV (around which the plane waves fade out), the Γ point alone, Gaussian smearing of 0.01 eV and a dipole correction. Each gas is one molecule in a box, at the same cutoff. Structures were converged on r²SCAN+rVV10's own forces, to 0.05 eV/Å, or at worst 0.1, unless a doubt says otherwise, by our optimiser, in which a learned potential only chooses the next point. Each energy is then a single point with a search for lower electronic states, magnetic ones included. The values in HSE06-D3(BJ), optB88-vdW, rev-vdW-DF2 and ωB97M-V are such single points on r²SCAN+rVV10's structures, and not those methods' own minima or saddles.", "search": "The structures were proposed by the potential PET-MAD (PET-MAD-S 1.6, learned from r²SCAN without spin), with D3(BJ) added. For binding, the whole precursor was dropped on the layer from up to 32 starts, and the lowest were briefly annealed with the layer. A reaction's own start counts as bound too, unless the potential's way in to it has a hump that would hinder it. A lower start behind such a hump is noted, or listed as a reaction if it binds by over 1.8 eV. Each search's energies count from the lowest, in DFT, of a few forms of the layer alone, among them any lower one that it had itself made. These reactions were searched, unless a note says otherwise: the sort that is fastest on the clean face and up to two others, at the roomiest places that the layer leaves, and the likeliest of a few sorts of attack on the inhibitor. For each, the precursor was lowered into the layer from up to 32 starts, held with its bonds half made, and annealed. The lowest structures were climbed to saddles, or scanned along those bonds. Where the top was low, the precursor was also drawn back out by stages, to look for a higher point on its way in. DFT then converged the best path's top and its products, but didn't follow the path between them. A saddle has a negative curvature in DFT along the reacting bonds, and may have soft unstable motions besides. Where none was reached, the top is a structure that springs held, without the springs' energy, which can lie above or below the true saddle. Where the way in has a top too, the values are for the one whose free energy at 500 K is estimated to be higher, and each rate takes whichever is higher by its own method and temperature. One search or more was repeated with springs that keep the face's reacting atoms or the attacked inhibitor in place, as its first path had strayed. That can also bar a real path, such as one that pulls an atom out of the face. A second learned potential also annealed some of the best structures, and its structure is used where DFT found that clearly lower. A lower pose or path, or another reaction altogether, may exist.", "states": "All of these are r²SCAN+rVV10's, unless a key names another method. An atom's number is its place in the cell, and a bonded neighbour is any atom within about 1.3 times the sum of the covalent radii, which at a saddle can be a mere contact. Energies count from the surface before the step, with any arriving gas far away. A slab's gap and edges are those of the whole thin slab at its k-points, surface states and underside included, so they aren't the material's own. The dipole is the whole cell's, and is positive where its positive end is on top. The room above a site is the mean distance to the inhibitors' nearest heavy atom from points 1.5, 3 and 4.5 Å above it, each counted up to 6 Å. Positions are those of the precursor and the atoms that hold it, with the vacuum along +z.", "rates": "Rates are by transition-state theory, from each named method's energies on r²SCAN+rVV10's structures, with a value for each temperature. The spread is the range of the methods' logarithms. rev-vdW-DF2 and optB88-vdW are close kin, so their agreement shows little. Gases are ideal, with their translation, rigid rotation, symmetry number and spin. Calculated vibrations are r²SCAN+rVV10's harmonic ones, of the whole molecule and of the surface's light atoms that it engages. A small imaginary one counts as real, and any under 50 cm⁻¹ is raised to that. Estimated vibrations come from a rule of ours, which turns a gas's rigid motions into soft vibrations and is fitted to calculated ones, so their prefactors are only typical ones. On 919 calculated states, most of them outside that fit, it misses the free energy's thermal part by 12% on average (about 13-fold in a rate at 280 °C), and by far more with bulky ligands, so it's shifted to match a like calculated state where there is one. Every site is taken to cover 0.2 nm², to match the calculated one, to ignore its neighbours and to trap each molecule that strikes it while it's empty. Desorption follows from that by detailed balance. “At once” marks a constant over kT/h, about 10¹³ s⁻¹, where this theory fails and no spread is given. A reaction's rate is how fast an unreacted site is converted for good, if that were its only reaction. A product can fall back until its by-product leaves, or until a further step uses it up, which is assumed to take a second. Only the time that a site spends unreacted is counted, unless a reaction's note says otherwise, so a rate can exceed that step's. The rate includes the wait for a molecule, so it can't exceed the collisions, and methods that all reach that limit may still differ on the barrier. Tunnelling, other conformers and a weakly bound molecule's free gliding are left out, so the spread isn't the whole error. These are single steps on an ideal face, and not rates of growth. An unbonded top on the way in has a loose molecule's estimate, plus 0.14 eV at 500 K, which is the mean excess of six such tops' own vibrations on oxides."}, "known_errors": ["This method's transition states missed our check against measurements: r²SCAN+rVV10 put 18 of 19, mostly of small molecules on silicon and metals, lower against the gas than experiments do, and was off by 0.38 eV on average (76% of their mean size, or 3.7 decades in a rate at 250 °C), and rev-vdW-DF2 by 0.30 eV (59%). A second check judged r²SCAN+rVV10's mean errors by pass marks that we fixed beforehand. Its measurements are mostly of small molecules, and its desorptions mostly of weakly bound ones, near 200 K. The 55 free-energy barriers to desorption from metals were 22% off, mostly too high, which passes, but is no better than guessing one value for all (rev-vdW-DF2 was 30% off, mostly too low, and misses). Without Au and Ag r²SCAN+rVV10's error is 32%, which would miss. The 31 on bare oxides and graphite were 18% off, which passes (rev-vdW-DF2 was 29% off, and misses). The 20 prefactors of desorption were 1.5 decades off, mostly too high, which only just passes, but is no better than guessing one value for all. The 16 free-energy barriers to a first reaction on metals were 26% off, mostly too low, which misses (rev-vdW-DF2 was 26% off, mostly too low, and misses). The 14 free-energy barriers to a layer's decomposition on metals were 51% off, mostly too high, which misses, and is no better than guessing one value for all (rev-vdW-DF2 was 50% off, and misses). The worst was four times too high, in a perfect layer that left its fragments no free site, and 3 more layers gave no value. The 10 chances that a precursor reacts at a collision were 4.2 decades off, too high in 8, which misses, and is no better than guessing one value for all (rev-vdW-DF2 was 4.0 decades off, too high in 8, and misses). About half of those references are our estimates from the dose that saturates a face, whereas the calculation is for its best site. The 12 chances that H₂ or CH₄ reacts at a collision with a metal were 1.6 decades off, too high in 12, which passes (rev-vdW-DF2 was 1.0 decades off, too high in 10, and passes). The 43 full layers' densities were 27% off, which misses. On metals the outcome was right for 42 of 43 molecules that react on heating, and 18 of 27 that leave whole, which misses. Another 5 of its slowest cases hadn't ended. No rate was checked for a precursor of Mo, Ru or Hf, on a native oxide, or for any precursor on a layer.", "The layer is one packing in a small periodic cell, on an ideal slab, and a missing molecule repeats in every cell. A real layer has a range of gaps, and boundaries and dirt, and can spread aside to make room. A co-reactant can also change it, as by hydrolysing a silane's remaining ligands. So these numbers don't say whether a real film grows. No barrier in a layer has been checked against a measurement.", "Forty cases on layers were searched again, from another seed and with twice the effort. In r²SCAN+rVV10, 76 bound states moved by 0.06 eV on average (5% of the binding), and three were lower by 0.2 to 0.9 eV. 126 reactions' tops moved by 0.15 eV (13% of their mean distance from the gas's level): 12 were lower by 0.2 to 1.3 eV, and 14 higher by 0.2 to 1.0. So the fastest rate at 250 °C moved over a hundredfold on 17 of 75 faces. Both searches share their potentials and their rules for sites, and can miss the same path.", "Outside the rates, energies are electronic ones, extrapolated to no smearing, with no zero-point, thermal or entropy terms and no spin–orbit coupling. They hold for this slab and coverage, and the slab's size wasn't varied for this case.", "These are calculated steps on ideal slabs, and no forecast of whether or where a film grows, even where the methods agree. A rule that we built on such steps called 22 of 50 published cases of selective deposition rightly (44%), where always saying “no selectivity” gets 25."], "doubts": ["This is one patch of 1.2 nm² of one glass, whose sites differ from each other and from other patches'."], "on_the_full_layer": {"the_layer_alone": {"room_above_the_roomiest_site_Å": 3.7, "gap_eV": {"r²SCAN+rVV10": 4.37, "HSE06-D3(BJ)": 5.39}, "band_edges_from_the_vacuum_eV": {"r²SCAN+rVV10": {"highest_filled": -5.53, "lowest_empty": -1.16}, "HSE06-D3(BJ)": {"highest_filled": -6.22, "lowest_empty": -0.83}}, "dipole_e_Å": 0.61}, "binding": {"value": {"quantity": "adsorption energy of the whole precursor, which is negative where it binds", "eV": {"r²SCAN+rVV10": -0.94, "HSE06-D3(BJ)": -1.57, "optB88-vdW": -0.92, "rev-vdW-DF2": -0.54, "ωB97M-V": -1.46}, "agreement": "The slab's 5 methods with dispersion agree on the sign, and span 1.03 eV, or 110% of r²SCAN+rVV10's value."}, "held_by": "bonding of its Hf to the face's O and hydrogen bonding of its I to the face's H", "shortest_distances_Å": {"its I to the face's H": 2.47, "its Hf to the face's O": 2.1}, "height_of_its_Hf_above_the_undisturbed_layer's_highest_heavy_atom_Å": -1.9, "bader_charge_of_the_bound_molecule_e": 0.04}, "reactions": [{"sort": "exchange of its I with the face's O–H", "equation": "O–H* + HfI₄ → O–HfI₃* + HI", "outcome": "DFT converged a saddle, which in the learned potential leads from the whole precursor to the products. On the way in between the inhibitors, the potential found no hump that lay above both its own top of the reaction and a level 1.1 eV under the gas.", "values": [{"quantity": "energy of the saddle, from the layer and the gas apart", "eV": {"r²SCAN+rVV10": 0.51, "HSE06-D3(BJ)": -0.13, "optB88-vdW": 0.53, "rev-vdW-DF2": 0.85, "ωB97M-V": 0.02}, "agreement": "The slab's 5 methods with dispersion disagree on the sign, and span 0.98 eV, or 192% of r²SCAN+rVV10's value."}, {"quantity": "barrier, from the bound precursor to the saddle", "eV": {"r²SCAN+rVV10": 1.45, "HSE06-D3(BJ)": 1.44, "optB88-vdW": 1.44, "rev-vdW-DF2": 1.39, "ωB97M-V": 1.48}, "agreement": "The slab's 5 methods with dispersion span 0.09 eV, or 6% of r²SCAN+rVV10's value."}, {"quantity": "that top less the same reaction's on the clean face, each from its own reactants apart, in its own cell and at its own best site, which needn't be the same one", "eV": {"r²SCAN+rVV10": 2.65, "HSE06-D3(BJ)": 2.48, "optB88-vdW": 2.5, "rev-vdW-DF2": 2.58, "ωB97M-V": 2.28}, "agreement": "The slab's 5 methods with dispersion agree on the sign, and span 0.37 eV, or 14% of r²SCAN+rVV10's value."}, {"quantity": "reaction energy with all the products on the surface, from the layer and the gas apart", "eV": {"r²SCAN+rVV10": -0.87, "HSE06-D3(BJ)": -1.5, "optB88-vdW": -0.98, "rev-vdW-DF2": -0.58, "ωB97M-V": -1.39}, "agreement": "The slab's 5 methods with dispersion agree on the sign, and span 0.92 eV, or 106% of r²SCAN+rVV10's value."}, {"quantity": "reaction energy with its last product in the gas, from the layer and the gas apart", "eV": {"r²SCAN+rVV10": -0.54, "HSE06-D3(BJ)": -1.06, "optB88-vdW": -0.56, "rev-vdW-DF2": -0.24, "ωB97M-V": -1.08}, "agreement": "The slab's 5 methods with dispersion agree on the sign, and span 0.84 eV, or 156% of r²SCAN+rVV10's value."}], "states": [{"state": "the reaction's top", "energy_eV": 0.51, "lengths_Å": {"H100–I143": 1.87, "Hf142–O99": 1.91, "O99–H100": 1.34, "Hf142–I143": 3.93}, "height_of_its_Hf_above_the_undisturbed_layer's_highest_heavy_atom_Å": -3.3, "bonded_neighbours_Å": {"O99": "Hf142 1.91, Hf71 2.27", "H100": "I143 1.87", "Hf142": "O99 1.91, O80 2.20, I144 2.74, I145 2.80, I146 2.89", "I143": "H100 1.87"}, "bader_charges_e": {"O99": -1.22, "H100": 0.33, "Hf142": 2.32, "I143": -0.38}, "gap_eV": {"r²SCAN+rVV10": 2.41, "HSE06-D3(BJ)": 3.11}, "dipole_e_Å": -0.33}, {"state": "the products on the surface", "energy_eV": -0.87, "lengths_Å": {"H100–I143": 1.64, "Hf142–O99": 1.85, "O99–H100": 5.22, "Hf142–I143": 5.94}, "height_of_its_Hf_above_the_undisturbed_layer's_highest_heavy_atom_Å": -3.2, "bonded_neighbours_Å": {"O99": "Hf142 1.85, Hf71 2.08", "H100": "I143 1.64", "Hf142": "O99 1.85, O80 2.23, I145 2.77, I146 2.82, I144 2.88", "I143": "H100 1.64"}, "bader_charges_e": {"O99": -1.2, "H100": -0.01, "Hf142": 2.31, "I143": -0.03}, "gap_eV": {"r²SCAN+rVV10": 2.91, "HSE06-D3(BJ)": 3.63}, "dipole_e_Å": -0.27}, {"state": "the surface without what leaves", "energy_eV": -0.54, "lengths_Å": {"Hf142–O99": 1.85}, "height_of_its_Hf_above_the_undisturbed_layer's_highest_heavy_atom_Å": -3.2, "bonded_neighbours_Å": {"O99": "Hf142 1.85, Hf71 2.08", "Hf142": "O99 1.85, O80 2.24, I145 2.78, I144 2.83, I146 2.85"}, "bader_charges_e": {"O99": -1.2, "Hf142": 2.31}, "gap_eV": {"r²SCAN+rVV10": 2.91, "HSE06-D3(BJ)": 3.64}, "dipole_e_Å": -0.13}], "positions_Å": {"the reaction's top": "Hf62 10.27 5.07 14.59; Hf71 7.49 6.63 15.43; O80 9.60 6.66 15.96; O99 7.68 6.70 17.69; H100 7.35 7.26 18.85; Hf142 9.42 5.99 18.04; I143 7.21 8.06 20.53; I144 11.14 7.91 18.97; I145 9.08 4.83 20.56; I146 9.05 3.24 17.21"}}, {"sort": "an attack across the Si–O bond that anchors the inhibitor", "equation": "O–[C₃H₉Si]* + HfI₄ → O–HfI₃* + [C₃H₉Si]I"}], "not_searched": ["The clean face's reaction HfI₄ → HfI₃* + I* wasn't searched here."], "rates": {"celsius": [150, 250, 350], "gas_pressure_Pa": 10, "log10_collisions_with_a_site_per_second": [4.0, 3.9, 3.9], "the_whole_molecule": {"vibrations": "estimated", "entropy_of_adsorption_J_per_mol_K_at_250_C_and_1_bar": -208, "desorption": {"log10_prefactor_per_second_at_250_C": 18.6, "arrhenius_activation_energy_eV_at_250_C": {"r²SCAN+rVV10": 0.98, "rev-vdW-DF2": 0.58, "optB88-vdW": 0.96, "HSE06-D3(BJ)": 1.61, "ωB97M-V": 1.5}, "log10_rate_constant_per_second": {"r²SCAN+rVV10": [6.9, 9.1, 10.6], "rev-vdW-DF2": [11.6, 13.0, "at once"], "optB88-vdW": [7.2, 9.4, 10.8], "HSE06-D3(BJ)": [-0.6, 3.1, 5.6], "ωB97M-V": [0.7, 4.1, 6.4], "spread": [12.2, 9.9, null]}}, "log10_share_of_sites_taken_if_it_did_not_react": {"r²SCAN+rVV10": [-2.9, -5.2, -6.7], "rev-vdW-DF2": [-7.6, -9.0, -10.0], "optB88-vdW": [-3.2, -5.4, -6.9], "HSE06-D3(BJ)": [0.0, -0.1, -1.7], "ωB97M-V": [0.0, -0.4, -2.5], "spread": [7.6, 8.9, 8.3]}}, "reactions": [{"equation": "O–H* + HfI₄ → O–HfI₃* + HI", "vibrations": "calculated and estimated", "over_its_transition_state_from_the_bound_molecule": {"log10_prefactor_per_second_at_250_C": 13.1, "arrhenius_activation_energy_eV_at_250_C": {"r²SCAN+rVV10": 1.44, "rev-vdW-DF2": 1.38, "optB88-vdW": 1.43, "HSE06-D3(BJ)": 1.43, "ωB97M-V": 1.47}, "log10_rate_constant_per_second": {"r²SCAN+rVV10": [-4.0, -0.8, 1.5], "rev-vdW-DF2": [-3.3, -0.2, 1.9], "optB88-vdW": [-3.9, -0.7, 1.5], "HSE06-D3(BJ)": [-3.9, -0.7, 1.5], "ωB97M-V": [-4.4, -1.0, 1.2], "spread": [1.1, 0.8, 0.7]}}, "log10_reverse_rate_constant_per_second": {"r²SCAN+rVV10": [-3.0, 0.1, 2.3], "rev-vdW-DF2": [-3.7, -0.5, 1.8], "optB88-vdW": [-4.6, -1.2, 1.2], "HSE06-D3(BJ)": [-3.0, 0.2, 2.3], "ωB97M-V": [-3.5, -0.3, 1.9], "spread": [1.6, 1.4, 1.1]}, "desorption_of_its_by_product": {"log10_prefactor_per_second_at_250_C": 15.5, "arrhenius_activation_energy_eV_at_250_C": {"r²SCAN+rVV10": 0.33, "rev-vdW-DF2": 0.34, "optB88-vdW": 0.42, "HSE06-D3(BJ)": 0.44, "ωB97M-V": 0.31}, "log10_rate_constant_per_second": {"r²SCAN+rVV10": [11.6, 12.3, 12.8], "rev-vdW-DF2": [11.5, 12.2, 12.8], "optB88-vdW": [10.5, 11.4, 12.1], "HSE06-D3(BJ)": [10.3, 11.3, 12.0], "ωB97M-V": [11.8, 12.5, 13.0], "spread": [1.5, 1.2, 1.0]}}, "log10_chance_that_a_colliding_molecule_reacts_before_it_leaves": {"r²SCAN+rVV10": [-10.9, -9.9, -9.1], "rev-vdW-DF2": [-15.0, -13.2, -11.9], "optB88-vdW": [-11.1, -10.1, -9.3], "HSE06-D3(BJ)": [-3.3, -3.8, -4.0], "ωB97M-V": [-5.1, -5.2, -5.2], "spread": [11.7, 9.4, 7.9]}, "log10_rate_per_site_per_second_if_it_were_the_only_reaction": {"r²SCAN+rVV10": [-6.9, -5.9, -5.2], "rev-vdW-DF2": [-11.0, -9.2, -8.0], "optB88-vdW": [-7.1, -6.1, -5.4], "HSE06-D3(BJ)": [-3.9, -0.7, -0.1], "ωB97M-V": [-4.4, -1.4, -1.3], "spread": [7.1, 8.5, 7.9]}}, {"equation": "O–[C₃H₉Si]* + HfI₄ → O–HfI₃* + [C₃H₉Si]I, where the inhibitor's group is in square brackets", "vibrations": "estimated", "over_its_transition_state_from_the_bound_molecule": {"log10_prefactor_per_second_at_250_C": 13.1, "log10_rate_constant_per_second": {"r²SCAN+rVV10": [-13.0, -8.0, -4.6], "rev-vdW-DF2": [-9.6, -5.2, -2.3], "optB88-vdW": [-10.2, -5.7, -2.7], "HSE06-D3(BJ)": [-15.1, -9.7, -6.0], "ωB97M-V": [-15.1, -9.7, -6.0], "spread": [5.5, 4.5, 3.7]}}, "log10_rate_per_site_per_second_if_it_were_the_only_reaction": {"r²SCAN+rVV10": [-15.9, -13.2, -11.3], "rev-vdW-DF2": [-17.2, -14.3, -12.2], "optB88-vdW": [-13.3, -11.1, -9.6], "HSE06-D3(BJ)": [-15.1, -9.8, -7.7], "ωB97M-V": [-15.1, -10.1, -8.6], "spread": [3.9, 4.5, 4.5]}}]}}, "on_the_layer_with_one_molecule_missing": {"the_layer_alone": {"room_above_the_roomiest_site_Å": 4.4, "gap_eV": {"r²SCAN+rVV10": 4.33, "HSE06-D3(BJ)": 5.29}, "band_edges_from_the_vacuum_eV": {"r²SCAN+rVV10": {"highest_filled": -5.56, "lowest_empty": -1.23}, "HSE06-D3(BJ)": {"highest_filled": -6.25, "lowest_empty": -0.97}}, "dipole_e_Å": 0.58}, "binding": {"value": {"quantity": "adsorption energy of the whole precursor, which is negative where it binds", "eV": {"r²SCAN+rVV10": -1.38, "HSE06-D3(BJ)": -1.97, "optB88-vdW": -1.26, "rev-vdW-DF2": -0.95, "ωB97M-V": -1.86}, "agreement": "The slab's 5 methods with dispersion agree on the sign, and span 1.02 eV, or 74% of r²SCAN+rVV10's value."}, "held_by": "bonding of its Hf to the face's O and bonding of its I to the face's Hf", "shortest_distances_Å": {"its I to the face's Hf": 3.11, "its Hf to the face's O": 2.13}, "height_of_its_Hf_above_the_undisturbed_layer's_highest_heavy_atom_Å": -2.0, "bader_charge_of_the_bound_molecule_e": 0.03, "changes_among_the_surface's_own_bonds": "Hf24–O51 parted", "notes_on_the_results": {"doubts": ["The whole precursor binds more strongly once it has entered between the inhibitors, which is listed as a reaction."]}}, "reactions": [{"sort": "exchange of its I with the face's O–H", "equation": "O–H* + HfI₄ → O–HfI₃* + HI"}, {"sort": "an attack across the Si–O bond that anchors the inhibitor", "equation": "O–[C₃H₉Si]* + HfI₄ → O–HfI₃* + [C₃H₉Si]I", "outcome": "DFT converged a saddle, which in the learned potential leads from the whole precursor to the products. On the way in between the inhibitors, the potential found no hump that lay above both its own top of the reaction and a level 1.1 eV under the gas.", "values": [{"quantity": "energy of the saddle, from the layer and the gas apart", "eV": {"r²SCAN+rVV10": 0.07, "HSE06-D3(BJ)": -0.44, "optB88-vdW": 0.02, "rev-vdW-DF2": 0.29, "ωB97M-V": -0.29}, "agreement": "The slab's 5 methods with dispersion disagree on the sign, and span 0.73 eV, about a value near zero."}, {"quantity": "barrier, from the bound precursor to the saddle", "eV": {"r²SCAN+rVV10": 1.45, "HSE06-D3(BJ)": 1.53, "optB88-vdW": 1.27, "rev-vdW-DF2": 1.24, "ωB97M-V": 1.56}, "agreement": "The slab's 5 methods with dispersion span 0.32 eV, or 22% of r²SCAN+rVV10's value."}, {"quantity": "reaction energy with all the products on the surface, from the layer and the gas apart", "eV": {"r²SCAN+rVV10": -1.03, "HSE06-D3(BJ)": -1.6, "optB88-vdW": -1.07, "rev-vdW-DF2": -0.75, "ωB97M-V": -1.4}, "agreement": "The slab's 5 methods with dispersion agree on the sign, and span 0.85 eV, or 83% of r²SCAN+rVV10's value."}, {"quantity": "reaction energy with its last product in the gas, from the layer and the gas apart", "eV": {"r²SCAN+rVV10": -0.62, "HSE06-D3(BJ)": -0.91, "optB88-vdW": -0.47, "rev-vdW-DF2": -0.44, "ωB97M-V": -0.8}, "agreement": "The slab's 5 methods with dispersion agree on the sign, and span 0.47 eV, or 76% of r²SCAN+rVV10's value."}], "states": [{"state": "the reaction's top", "energy_eV": 0.07, "lengths_Å": {"Si117–I131": 2.86, "Hf130–O102": 1.96, "Si117–O102": 2.43, "Hf130–I131": 2.92}, "height_of_its_Hf_above_the_undisturbed_layer's_highest_heavy_atom_Å": -1.8, "other_changes_among_the_surface's_own_bonds": "Hf24–O51 parted", "bonded_neighbours_Å": {"O102": "Hf130 1.96, Hf55 2.09", "Si117": "C126 1.86, C118 1.86, C122 1.87, I131 2.86", "Hf130": "O102 1.96, O72 2.19, I132 2.77, I134 2.81, I133 2.88, I131 2.92", "I131": "Si117 2.86, Hf130 2.92"}, "bader_charges_e": {"O102": -1.3, "Si117": 2.71, "Hf130": 2.32, "I131": -0.51}, "gap_eV": {"r²SCAN+rVV10": 3.32, "HSE06-D3(BJ)": 4.01}, "dipole_e_Å": -0.28}, {"state": "the products on the surface", "energy_eV": -1.03, "lengths_Å": {"Si117–I131": 2.59, "Hf130–O102": 1.9, "Si117–O102": 4.55, "Hf130–I131": 3.1}, "height_of_its_Hf_above_the_undisturbed_layer's_highest_heavy_atom_Å": -1.9, "other_changes_among_the_surface's_own_bonds": "Hf24–O51 parted", "bonded_neighbours_Å": {"O102": "Hf130 1.90, Hf55 2.02", "Si117": "C118 1.85, C122 1.85, C126 1.86, I131 2.59", "Hf130": "O102 1.90, O72 2.21, I132 2.75, I133 2.85, I134 2.89, I131 3.10", "I131": "Si117 2.59, Hf130 3.10"}, "bader_charges_e": {"O102": -1.24, "Si117": 2.78, "Hf130": 2.34, "I131": -0.58}, "gap_eV": {"r²SCAN+rVV10": 3.1, "HSE06-D3(BJ)": 3.83}, "dipole_e_Å": -0.32}, {"state": "the surface without what leaves", "energy_eV": -0.62, "lengths_Å": {"Hf130–O102": 1.85}, "height_of_its_Hf_above_the_undisturbed_layer's_highest_heavy_atom_Å": -2.1, "other_changes_among_the_surface's_own_bonds": "Hf24–O51 parted", "bonded_neighbours_Å": {"O102": "Hf130 1.85, Hf55 2.07", "Hf130": "O102 1.85, O72 2.18, I132 2.73, I134 2.77, I133 2.87"}, "bader_charges_e": {"O102": -1.21, "Hf130": 2.3}, "gap_eV": {"r²SCAN+rVV10": 3.79, "HSE06-D3(BJ)": 4.5}, "dipole_e_Å": -0.38}]}, {"sort": "the whole precursor's entry between the inhibitors, to bind there", "equation": "HfI₄ → HfI₄*, between the inhibitors"}], "not_searched": ["The clean face's reaction HfI₄ → HfI₃* + I* wasn't searched here."], "rates": {"celsius": [150, 250, 350], "gas_pressure_Pa": 10, "log10_collisions_with_a_site_per_second": [4.0, 3.9, 3.9], "the_whole_molecule": {"vibrations": "estimated", "entropy_of_adsorption_J_per_mol_K_at_250_C_and_1_bar": -207, "desorption": {"log10_prefactor_per_second_at_250_C": 18.5, "arrhenius_activation_energy_eV_at_250_C": {"r²SCAN+rVV10": 1.43, "rev-vdW-DF2": 0.99, "optB88-vdW": 1.3, "HSE06-D3(BJ)": 2.01, "ωB97M-V": 1.9}, "log10_rate_constant_per_second": {"r²SCAN+rVV10": [1.5, 4.8, 7.0], "rev-vdW-DF2": [6.6, 8.9, 10.5], "optB88-vdW": [3.0, 6.0, 8.0], "HSE06-D3(BJ)": [-5.5, -0.9, 2.2], "ωB97M-V": [-4.1, 0.2, 3.2], "spread": [12.1, 9.8, 8.3]}}, "log10_share_of_sites_taken_if_it_did_not_react": {"r²SCAN+rVV10": [0.0, -0.9, -3.1], "rev-vdW-DF2": [-2.7, -5.0, -6.6], "optB88-vdW": [0.0, -2.1, -4.1], "HSE06-D3(BJ)": [0.0, 0.0, 0.0], "ωB97M-V": [0.0, 0.0, -0.1], "spread": [2.7, 5.0, 6.6]}}, "reactions": [{"equation": "O–H* + HfI₄ → O–HfI₃* + HI"}, {"equation": "O–[C₃H₉Si]* + HfI₄ → O–HfI₃* + [C₃H₉Si]I, where the inhibitor's group is in square brackets", "vibrations": "estimated", "over_its_transition_state_from_the_bound_molecule": {"log10_prefactor_per_second_at_250_C": 13.1, "log10_rate_constant_per_second": {"r²SCAN+rVV10": [-4.7, -1.3, 1.0], "rev-vdW-DF2": [-2.2, 0.7, 2.7], "optB88-vdW": [-2.6, 0.4, 2.5], "HSE06-D3(BJ)": [-5.7, -2.1, 0.4], "ωB97M-V": [-6.0, -2.4, 0.1], "spread": [3.8, 3.1, 2.6]}}, "log10_rate_per_site_per_second_if_it_were_the_only_reaction": {"r²SCAN+rVV10": [-4.7, -2.2, -2.1], "rev-vdW-DF2": [-4.8, -4.3, -3.8], "optB88-vdW": [-2.6, -1.7, -1.7], "HSE06-D3(BJ)": [-5.7, -2.1, 0.4], "ωB97M-V": [-6.0, -2.4, 0.0], "spread": [3.4, 2.6, 4.2]}}, {"equation": "HfI₄ → HfI₄*, between the inhibitors"}]}}, "run_times": ["annealing of the layer with the learned potential PET-MAD and D3(BJ), 2 runs (129 to 141 atoms): 707 to 1,006 s each on 16 vCPUs (AMD EPYC).", "search for the precursor's poses on the layer with the learned potential PET-MAD and D3(BJ), 2 runs (134 to 146 atoms): 492 to 732 s each on 16 vCPUs (AMD EPYC).", "search for the precursor's reaction in the layer with the learned potential PET-MAD and D3(BJ), 5 runs (134 to 146 atoms): 1,892 to 3,329 s each on 16 vCPUs (AMD EPYC).", "r²SCAN+rVV10 relaxation of a molecule in the DFT code, with the learned potential PET-MAD choosing the steps, 4 runs (2 to 14 atoms): 14 to 43 s each on 8 vCPUs (AMD EPYC, Intel Xeon).", "r²SCAN+rVV10 single point of a molecule in the DFT code, with a search for lower electronic states, 4 runs (2 to 14 atoms): 30 to 60 s each on 8 vCPUs (AMD EPYC, Intel Xeon).", "r²SCAN+rVV10 relaxation, with the learned potential PET-MAD choosing the steps, 18 runs (120 to 146 atoms): 34 to 357 s each on 16 vCPUs (AMD EPYC, Intel Xeon).", "anneals by molecular dynamics, and relaxations with a learned potential, and not DFT, 6 runs (134 to 146 atoms): 121 to 158 s each on one shared H100.", "r²SCAN+rVV10 single point, with a search for lower electronic states, 19 runs (120 to 146 atoms): 113 to 779 s each on 16 vCPUs (AMD EPYC, Intel Xeon).", "r²SCAN+rVV10 search for a saddle in the DFT code, with the learned potential PET-MAD choosing the steps, 6 runs (134 to 146 atoms): 156 to 757 s each on 16 vCPUs (AMD EPYC, Intel Xeon).", "rev-vdW-DF2 single point, with a search for lower electronic states, 3 runs (129 to 141 atoms): 68 to 98 s each on 16 vCPUs (AMD EPYC).", "optB88-vdW single point, with a search for lower electronic states, 3 runs (129 to 141 atoms): 73 to 97 s each on 16 vCPUs (AMD EPYC).", "HSE06-D3(BJ) single point, with a search for lower electronic states, 2 runs (129 to 141 atoms): 19 to 20 s each on one H200.", "ωB97M-V single point, with a search for lower electronic states, 2 runs (129 to 141 atoms): 46 to 49 s each on one H100.", "rev-vdW-DF2 single point of a molecule in the DFT code, with a search for lower electronic states, 4 runs (2 to 14 atoms): 19 to 87 s each on 8 vCPUs (AMD EPYC, Intel Xeon).", "optB88-vdW single point of a molecule in the DFT code, with a search for lower electronic states, 4 runs (2 to 14 atoms): 20 to 87 s each on 8 vCPUs (AMD EPYC, Intel Xeon).", "HSE06-D3(BJ) single point of a molecule in the DFT code, with a search for lower electronic states (5 atoms): 12 s on one H200.", "ωB97M-V single point of a molecule in the DFT code, with a search for lower electronic states (5 atoms): 14 s on one H200.", "HSE06-D3(BJ) single point of a molecule in the DFT code, with a search for lower electronic states, 3 runs (2 to 14 atoms): 22 to 118 s each on 8 vCPUs (AMD EPYC, Intel Xeon).", "ωB97M-V single point of a molecule in the DFT code, with a search for lower electronic states, 3 runs (2 to 14 atoms): 65 to 410 s each on 8 vCPUs (AMD EPYC, Intel Xeon).", "rev-vdW-DF2 single points on 7 structures in the DFT code, with a search for lower electronic states (146 atoms): 493 s on 16 vCPUs (AMD EPYC).", "optB88-vdW single points on 7 structures in the DFT code, with a search for lower electronic states (146 atoms): 1,175 s on 16 vCPUs (Intel Xeon).", "HSE06-D3(BJ) single points on 7 structures in the DFT code, with a search for lower electronic states (146 atoms): 3,985 s on 16 vCPUs (AMD EPYC).", "ωB97M-V single points on 7 structures in the DFT code, with a search for lower electronic states (146 atoms): 26,294 s on 16 vCPUs (Intel Xeon).", "r²SCAN+rVV10 force constants by finite differences in the DFT code, 4 runs (129 to 146 atoms): 342 to 1,327 s each on 16 vCPUs (AMD EPYC, Intel Xeon).", "r²SCAN+rVV10 force constants by finite differences in the DFT code (5 atoms): 134 s on 8 vCPUs (AMD EPYC).", "r²SCAN+rVV10 held relaxation, with the learned potential PET-MAD choosing the steps (134 atoms): 100 s on 16 vCPUs (AMD EPYC).", "ωB97M-V single point, with a search for lower electronic states (129 atoms): 46 s on one H200.", "HSE06-D3(BJ) single point, with a search for lower electronic states (129 atoms): 22 s on one H100.", "rev-vdW-DF2 single points on 10 structures in the DFT code, with a search for lower electronic states (134 atoms): 673 s on 16 vCPUs (AMD EPYC).", "optB88-vdW single points on 10 structures in the DFT code, with a search for lower electronic states (134 atoms): 645 s on 16 vCPUs (AMD EPYC).", "HSE06-D3(BJ) single points on 10 structures in the DFT code, with a search for lower electronic states (134 atoms): 225 s on one H100.", "ωB97M-V single points on 10 structures in the DFT code, with a search for lower electronic states (134 atoms): 462 s on one H100."]}